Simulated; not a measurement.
{"formula": "Na2Li3IrO6", "space_group": "C2/m", "property": "plasma frequency and Fermi velocity", "method": {"name": "r²SCAN", "program": "The DFT code and BoltzTraP2 26.3.1", "known_error": "In our tests on 28 metals, its plasma frequencies missed the measured ones by 13% in the median and were mostly too high, most of all in the magnets Fe and FeSn, at 1.7 and 2.6 times the measured."}, "notes": ["BoltzTraP2 interpolated the bands from 1386 irreducible k-points. The sums over the Fermi surface are at 300 K, without spin–orbit coupling. The plasma frequency is Drude's, unscreened. All electrons are taken to have one mean free path λ, which isn't calculated. Correlations that make electrons heavier are left out.", "These are the figures of the magnetic order that is given, and can change much with that order.", "The remaining notes are on the crystal's structure and ground state.", "Without a U, r²SCAN can turn an insulating oxide or halide with moments into a metal.", "The magnetic orders were compared without spin–orbit coupling, which is strong on Ir, and can change which is lowest.", "r²SCAN can give a metal moments that are too large, or that the real one lacks, and can choose the wrong order."], "structure": {"cell": {"a": 5.417, "b": 9.571, "c": 5.056, "beta": 110.89}, "sites": [["Na", "4g", 0, 0.17, 0], ["Li", "2c", 0, 0, 0.5], ["Li", "4h", 0, 0.3513, 0.5], ["Ir", "2b", 0, 0.5, 0], ["O", "4i", 0.2899, 0, 0.2323], ["O", "8j", 0.219, 0.361, 0.2456]], "relaxed_in": "r²SCAN", "starting_structure": "a calculated one from the Alexandria database"}, "values": {"plasma_frequency_eV": 1.12, "rms_fermi_velocity_1e5_m_per_s": 1.23, "resistivity_times_mean_free_path_1e-16_ohm_m2": 51.1, "lowest_plasma_frequency_eV": 0.84, "highest_plasma_frequency_eV": 1.38, "resistivity_times_mean_free_path_along_best_axis_1e-16_ohm_m2": 37.0, "resistivity_times_mean_free_path_along_worst_axis_1e-16_ohm_m2": 86.6, "spin_polarisation_of_current_percent": 100}, "ground_state": {"method": "r²SCAN", "program": "dft", "energy_above_hull_meV_per_atom": 47, "magnetic_order": "ferromagnetic"}, "notes_on_the_results": {"notes": ["The plasma frequency is 1.38 eV at 6° from c, 1.07 along b and 0.84 at 6° from the normal to the bc plane, with a root mean square of 1.12.", "The resistivity times λ is 37.0 × 10⁻¹⁶ Ω m² at 2° from c, 49.7 along b and 86.6 at 2° from the normal to the bc plane, with a harmonic mean of 51.1.", "The mean plasma frequency is 1.12 eV for the majority spin and 0.00 eV for the minority spin, which add in squares. In these sums the two spins have 0.32 and 0.00 states per eV and atom. With one relaxation time, the current's spin polarisation is 100%, in favour of the majority spin."]}, "run_times": {"this_property": ["r²SCAN single point with band energies, 6 runs (12 atoms, 864 k-points, spin-polarised): from 31 s (bands at 464 k-points) to 41 s (bands at 693 k-points) on 16 vCPUs (Intel Xeon), summing to 3.6 min.", "BoltzTraP2, band interpolation and Boltzmann transport, 3 runs (12 atoms, 4 bands): from 4 s (183 irreducible k-points) to 10 s (1,386 irreducible k-points) on 4 vCPUs (AMD EPYC), summing to 18 s.", "Together these used 59 vCPU-minutes."]}}